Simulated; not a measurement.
{"formula": "CaWBO5", "space_group": "C2/c", "property": "electric field gradients and quadrupole couplings", "method": {"name": "r²SCAN+U (U = 3 eV on W)", "program": "dft", "known_error": "In our tests on 74 crystals, none a known magnet or with a U, 83 quadrupole couplings lay typically 10% from the measured ones, but small ones can be far off, and in four salts with nearly degenerate d orbitals Fe's Mössbauer splittings were mostly 1.6 to 3 times too large."}, "notes": ["The gradients are for atoms at rest. Vzz is the tensor's principal value of largest size. A coupling is the size of eQVzz/h, for the isotope's tabulated quadrupole moment Q (Stone, IAEA, INDC(NDS)-0833, 2021). A site's number counts its element's sites in the structure's order.", "Spin–orbit coupling is left out, which can move the gradients at and beside W. In our tests it moved some heavy elements' by next to nothing, and Bi's in Bi₂Se₃ by over half.", "We haven't compared a gradient at W with measurement, so the known error doesn't cover it.", "The gradients are those of the magnetic state, whose order, uneven filling of the orbitals or slight distortion can give a site a gradient or an asymmetry that the structure's symmetry forbids. Where it makes a site's atoms differ, the largest is given. An NQR line leaves out the hyperfine field of that order, which would split it.", "The remaining notes are on the crystal's structure and ground state.", "The gap in r²SCAN+U may be too narrow, but a U on Mo or W can also open a gap in a crystal that is really a metal.", "The magnetic orders were compared without spin–orbit coupling, which is strong on W, and can change which is lowest.", "r²SCAN+U can choose the wrong magnetic order, or give one to a crystal that really has none.", "A U can give moments to a compound with one d electron that really has none, as it does the metal SrVO₃, and VO₂, whose ions really pair."], "caution": "The crystal's structure or ground state is in some doubt; see the notes after the results.", "values": {"sites": {"Ca": {"Vzz_1e21_V_per_m2": 6.88, "asymmetry": 0.63, "isotope": "43Ca", "quadrupole_coupling_size_MHz": 6.78, "highest_NQR_line_MHz": 1.39}, "W": {"Vzz_1e21_V_per_m2": -21.3, "asymmetry": 0.4}, "B": {"Vzz_1e21_V_per_m2": 0.23, "asymmetry": 0.8, "Vzz_axis": "at 88° to its shortest bond (to O)", "isotope": "11B", "quadrupole_coupling_size_MHz": 0.229, "highest_NQR_line_MHz": 0.126}, "O1": {"Vzz_1e21_V_per_m2": 3.3, "asymmetry": 0.3, "isotope": "17O", "quadrupole_coupling_size_MHz": 2.04, "highest_NQR_line_MHz": 0.602}, "O2": {"Vzz_1e21_V_per_m2": 7.43, "asymmetry": 0.12, "isotope": "17O", "quadrupole_coupling_size_MHz": 4.6, "highest_NQR_line_MHz": 1.38}, "O3": {"Vzz_1e21_V_per_m2": 7.91, "asymmetry": 0.13, "isotope": "17O", "quadrupole_coupling_size_MHz": 4.9, "highest_NQR_line_MHz": 1.46}}}, "structure": {"cell": {"a": 6.366, "b": 8.403, "c": 7.167, "beta": 114.35}, "sites": [["Ca", "4e", 0, 0.3418, 0.25], ["W", "4a", 0, 0, 0], ["B", "4e", 0, 0.6871, 0.25], ["O", "4e", 0, 0.0763, 0.25], ["O", "8f", 0.0972, 0.2156, 0.6311], ["O", "8f", 0.1796, 0.4232, 0.8953]], "relaxed_in": "r²SCAN+U (U = 3 eV on W)", "starting_structure": "a calculated one from the Alexandria database"}, "ground_state": {"method": "r²SCAN+U", "program": "dft", "energy_above_hull_meV_per_atom": 110, "magnetic_order": "antiferromagnetic"}, "notes_on_the_results": {"notes": ["By Löwdin's projections, B's p orbital along the axis of Vzz holds 0.58 electrons, and the two across it 0.59 each on average. These counts move charge from anions to cations, so they compare only between sites with like neighbours, and to about 0.03 electron. In our tests an imbalance of under 0.2 electron followed the gradient poorly.", "The remaining notes are on the crystal's structure and ground state.", "The lowest calculated mixture of competing phases rests on the fitted energy of W, with which that metal's compounds are usually off by 0.1 eV for each of its atoms, and seldom by over 0.3. Alloys and other metal-rich compounds of W are left out in r²SCAN+U, and one of them might lower the mixture.", "The electrons with a U may settle in several states, and this is the lowest that a search found in this cell."]}, "run_times": {"this_property": ["r²SCAN+U single point with electric field gradients (32 atoms, 120 k-points, spin-polarised): 37 s on 16 vCPUs (AMD EPYC).", "r²SCAN+U single point (32 atoms, 120 k-points, spin-polarised): 50 s on 16 vCPUs (AMD EPYC).", "Together these used 23 vCPU-minutes."]}}